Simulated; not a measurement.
{"formula": "LaCoPO", "space_group": "P4/nmm", "property": "plasma frequency and Fermi velocity", "method": {"name": "r²SCAN", "program": "The DFT code and BoltzTraP2 26.3.1", "known_error": "In our tests on 28 metals, its plasma frequencies missed the measured ones by 13% in the median and were mostly too high, most of all in the magnets Fe and FeSn, at 1.7 and 2.6 times the measured."}, "notes": ["BoltzTraP2 interpolated the bands from 385 irreducible k-points. The sums over the Fermi surface are at 300 K, without spin–orbit coupling. The plasma frequency is Drude's, unscreened. All electrons are taken to have one mean free path λ, which isn't calculated. Correlations that make electrons heavier are left out.", "These are the figures of the magnetic order that is given, and can change much with that order.", "The remaining notes are on the crystal's structure and ground state.", "r²SCAN can give a metal moments that are too large, or that the real one lacks, and can choose the wrong order."], "caution": "The crystal's structure or ground state is in some doubt; see the notes after the results.", "structure": {"origin_choice": 2, "cell": {"a": 3.942, "c": 8.415}, "sites": [["La", "2c", 0.25, 0.25, 0.3481], ["Co", "2a", 0.75, 0.25, 0], ["P", "2c", 0.25, 0.25, 0.8775], ["O", "2b", 0.75, 0.25, 0.5]], "relaxed_in": "r²SCAN", "starting_structure": "a calculated one from the Materials Project"}, "values": {"plasma_frequency_eV": 3.38, "rms_fermi_velocity_1e5_m_per_s": 5.67, "resistivity_times_mean_free_path_1e-16_ohm_m2": 24.5, "lowest_plasma_frequency_eV": 0.46, "highest_plasma_frequency_eV": 4.12, "resistivity_times_mean_free_path_along_best_axis_1e-16_ohm_m2": 16.5, "resistivity_times_mean_free_path_along_worst_axis_1e-16_ohm_m2": null, "spin_polarisation_of_current_percent": 43}, "ground_state": {"method": "r²SCAN", "program": "dft", "energy_above_hull_meV_per_atom": 0, "magnetic_order": "ferromagnetic", "kind_of_order_is_decided_in_this_method": false}, "notes_on_the_results": {"notes": ["The plasma frequency is 4.12 eV in the ab plane and 0.46 along c, with a root mean square of 3.38.", "The resistivity times λ is 16.5 × 10⁻¹⁶ Ω m² in the ab plane and 1400 along c, with a harmonic mean of 24.5. A product of over 999 isn't given as a value, since it is only rough, and the k-mesh's noise can make it far too low.", "The mean plasma frequency is 2.85 eV for the majority spin and 1.80 eV for the minority spin, which add in squares. In these sums the two spins have 0.15 and 0.07 states per eV and atom, with root-mean-square velocities of 5.82 and 5.34 × 10⁵ m/s. With one relaxation time, the current's spin polarisation is 43%, in favour of the majority spin.", "The remaining notes are on the crystal's structure and ground state.", "The magnetic order is undecided, since the lowest states are too close to rank with confidence."]}, "run_times": {"this_property": ["r²SCAN single point with band energies, 5 runs (8 atoms, 648 k-points, spin-polarised): from 11 s (bands at 72 k-points) to 21 s (bands at 320 k-points) on 16 vCPUs (AMD EPYC), summing to 79 s.", "BoltzTraP2, band interpolation and Boltzmann transport, 3 runs (8 atoms, 9 bands): from 5 s (72 irreducible k-points) to 6 s (385 irreducible k-points) on 4 vCPUs (AMD EPYC), summing to 16 s.", "Together these used 22 vCPU-minutes."]}}